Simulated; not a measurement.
{"molecule": "MoCl3(NCMe)2", "what": "The cross section and rate for the ionisation of bis(acetonitrile)trichloromolybdenum by electrons, with its polarisability, in the gas", "formula": "C4H6Cl3MoN2", "ligands": {"NCMe": "acetonitrile"}, "about": "Each species is calculated as one molecule in vacuum, in its lowest form found. Molecules are chosen to fill series, and some have never been made.", "series": ["The ions of MoClₙ(NCMe)2, in the gas", "The ions of MoCl3(NCMe)ₙ, in the gas"], "method": {"structure": "The lowest form found of the neutral, a quartet, from starts that the learned potential OrbMol-v2 proposed. It was relaxed in ωB97X-D3(BJ), in PySCF.", "cross_section": "The binary-encounter-Bethe (BEB) model of Kim and Rudd (Phys. Rev. A 50, 3954), a formula with no fitted constant, on the binding and kinetic energies of Hartree–Fock orbitals from PySCF 2.15.1. Those are in def2-TZVP. The level with the largest share (88%) of the orbital that ωB97X-D3(BJ)'s ion lacks is moved to ωB97M-V's vertical ionisation energy, as is any that lies above that, and the others keep Hartree–Fock's energies, which are often too deep. The rates depend strongly on those levels, so they're rougher than the peak. It's the total over all the ions that a collision gives, but leaves out excitation followed by autoionisation. Orbitals of like energies are listed together. Atoms beyond Ne have that basis uncontracted, and SBKJC core potentials, after Huo and Kim (Chem. Phys. Lett. 319, 576). Ionisation from those cores is left out.", "on_G₀W₀'s_levels": "The same sum, on ωB97X-D3(BJ)'s orbitals in that basis, with their binding energies from PySCF's G₀W₀ (density-fitted, by analytic continuation), and with no level moved. Each estimates a band of the photoelectron spectrum, without spin–orbit coupling, though beyond about 20 eV a real band often breaks up into satellites. Levels that DFT puts deeper than 40 eV only keep DFT's energies, and are marked so. A level's make-up is Löwdin's, in the free atoms' orbitals. Each spin has levels of its own, which only roughly stand for the ion's multiplets.", "dipole_and_polarisability": "ωB97M-V without its VV10 term, in PySCF, with all electrons in x2c-TZVPPall and diffuse functions. The polarisability is the electronic part alone, from the dipole in small static fields."}, "checks_against_measurements": ["On 1 measured peak cross section of a transition metal's compound, BEB on Hartree–Fock's levels is off by 0.30 Å² (2.0%), but that is too few to judge. BEB on G₀W₀'s levels is off by 9.7%.", "The rates, and the cross sections away from the peak, aren't checked.", "On 23 measured first photoelectron bands of transition metals' compounds (mostly closed shells), G₀W₀ is off by a mean of 0.25 eV (2.6%) and at most 0.7 eV, which passes the limit of 5% that was set beforehand. Their deeper levels aren't checked.", "On 16 measured polarisabilities (of hydrides, halides, three metallocenes and OsO4), ωB97M-V is off by a mean of 0.31 Å³ (3.6%), which passes the limit of 6% that was set beforehand, as do its trends. It had no case like this one, so this counts as unchecked."], "vertical_ionisation_energy_eV": {"ωB97M-V": 6.67, "PBE0-D3(BJ)": 6.54, "r²SCAN-D4": 6.36, "B2GP-PLYP-D3(BJ)": 6.47}, "Hartree–Fock_orbitals_[binding_eV,kinetic_eV,electrons]": [[8.7, 43.7, 1, "moved to the ionisation energy"], [9.8, 39.9, 2], [10.2, 23.5, 1], [10.6, 23.8, 2], [10.8, 23.5, 1], [11.2, 23.3, 4], [11.3, 21.4, 1], [11.6, 24.9, 2], [12.1, 25.9, 1], [12.1, 41.5, 1], [12.4, 27.0, 1], [12.5, 40.5, 1], [12.8, 25.0, 2], [14.3, 37.1, 3], [14.7, 38.2, 4], [15.1, 36.9, 2], [17.8, 51.1, 2], [18.0, 27.1, 8], [18.8, 42.8, 2], [20.2, 43.5, 2], [20.7, 46.4, 2], [27.1, 15.5, 4], [27.7, 14.9, 2], [29.2, 38.4, 4], [35.1, 61.2, 4], [48.3, 50.5, 3], [53.9, 50.0, 3], [80.4, 33.2, 1], [84.7, 32.7, 1], [308.3, 435.8, 8], [425.3, 601.9, 4]], "BEB_cross_section_Å²": {"8 eV": 0.186, "10 eV": 0.486, "12 eV": 1.64, "15 eV": 4.98, "20 eV": 10.8, "30 eV": 19.1, "50 eV": 25.8, "70 eV": 27.2, "100 eV": 26.3, "200 eV": 20.7, "500 eV": 12.1, "1000 eV": 7.33}, "its_peak": {"eV": 72, "Å²": 27.2}, "BEB_rate_coefficient_for_Maxwellian_electrons_m³_per_s": {"kT = 2 eV": {"value": 1.1e-15, "with_the_methods'_highest_and_lowest_ionisation_energies": [1.1e-15, 1.2e-15]}, "kT = 3 eV": {"value": 7.1e-15, "with_the_methods'_highest_and_lowest_ionisation_energies": [7.1e-15, 7.4e-15]}, "kT = 5 eV": {"value": 4.1e-14, "with_the_methods'_highest_and_lowest_ionisation_energies": [4.1e-14, 4.2e-14]}, "kT = 10 eV": {"value": 2e-13, "with_the_methods'_highest_and_lowest_ionisation_energies": [2e-13, 2e-13]}}, "on_G₀W₀'s_levels": {"G₀W₀_levels_[binding_eV,kinetic_eV,electrons,make-up]": [[6.7, 48.1, 1, "52% Mo 4d, 43% Cl 3p"], [7.6, 48.2, 1, "56% Mo 4d, 38% Cl 3p"], [7.8, 47.8, 1, "59% Mo 4d, 34% Cl 3p"], [9.5, 23.9, 1, "99% Cl 3p"], [9.9, 24.3, 3, "95% Cl 3p"], [10.4, 23.7, 5, "94% Cl 3p"], [10.5, 31.3, 1, "63% Cl 3p, 25% Mo 4d"], [10.8, 25.0, 2, "90% Cl 3p"], [10.9, 32.3, 1, "57% Cl 3p, 26% Mo 4d"], [11.4, 27.7, 2, "72% Cl 3p, 24% Mo 4d"], [11.6, 28.6, 1, "71% Cl 3p, 26% Mo 4d"], [11.8, 25.0, 1, "81% Cl 3p"], [12.2, 28.6, 1, "67% Cl 3p, 28% Mo 4d"], [13.8, 38.5, 8, "49% N 2p, 33% C 2p"], [15.5, 53.7, 2, "60% N 2p"], [16.7, 45.2, 2, "37% N 2p, 32% C 2p"], [16.9, 27.9, 8, "62% C 2p, 25% H 1s"], [18.4, 43.4, 4, "40% C 2p"], [22.8, 15.5, 5, "93% Cl 3s"], [23.1, 15.0, 1, "87% Cl 3s"], [25.8, 39.8, 4, "48% C 2s, 24% C 2p"], [29.9, 62.2, 4, "43% N 2s, 29% C 2s"], [44.3, 50.3, 3, "98% Mo 4p", "DFT's"], [46.6, 50.1, 3, "99% Mo 4p", "DFT's"], [71.7, 33.3, 1, "98% Mo 4s", "DFT's"], [73.6, 33.1, 1, "98% Mo 4s", "DFT's"], [282.0, 435.3, 8, "99% C 1s", "DFT's"], [393.8, 601.2, 4, "99% N 1s", "DFT's"]], "BEB_cross_section_Å²": {"8 eV": 0.219, "10 eV": 0.918, "12 eV": 3.12, "15 eV": 7.43, "20 eV": 14.3, "30 eV": 23.7, "50 eV": 30.8, "70 eV": 31.8, "100 eV": 30.5, "200 eV": 23.7, "500 eV": 13.7, "1000 eV": 8.25}, "its_peak": {"eV": 68, "Å²": 31.8}, "BEB_rate_coefficient_for_Maxwellian_electrons_m³_per_s": {"kT = 2 eV": 1.7e-15, "kT = 3 eV": 1.1e-14, "kT = 5 eV": 5.6e-14, "kT = 10 eV": 2.5e-13}, "agreement": "Its first level, at 6.74 eV, is 1% above ωB97M-V's vertical ionisation energy. Its peak is 17% above that on Hartree–Fock's levels, and its rate at kT = 3 eV is 49% above theirs."}, "in_ωB97M-V": {"dipole_moment_D": 1.02, "mean_polarisability_Å³": 23.0}, "atoms_in_ωB97X-D3(BJ)_Å": "Mo 0.000 0.000 0.000; Cl 1.386 0.266 -1.877; Cl 0.423 -0.138 2.288; Cl -2.308 -0.223 0.216; C 0.346 -4.715 -0.274; C 0.263 -3.260 -0.219; N 0.195 -2.121 -0.171; H 1.054 -5.015 -1.059; H -0.648 -5.128 -0.498; H 0.690 -5.097 0.698; C -0.510 4.685 0.461; C -0.325 3.249 0.287; N -0.186 2.122 0.157; H -0.156 4.980 1.459; H -1.577 4.929 0.365; H 0.062 5.226 -0.306", "run_times": ["ωB97X-D3(BJ) relaxations of a neutral species, with its vibrations, and its single points in four functionals and with spin–orbit coupling, and its ions at that structure, its Hartree–Fock orbitals and its dipole in small fields, in PySCF (16 atoms): 3,866 s on 16 vCPUs (Intel Xeon).", "ωB97X-D3(BJ) single points of a neutral and its cation, with the neutral's Hartree–Fock orbitals and G0W0 levels, in PySCF (16 atoms): 447 s on 16 vCPUs (Intel Xeon)."]}